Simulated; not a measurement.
{"formula": "ZrPdCuAl", "space_group": "P-3m1", "property": "plasma frequency and Fermi velocity", "method": {"name": "r²SCAN", "program": "The DFT code and BoltzTraP2 26.3.1", "known_error": "In our tests on 28 metals, its plasma frequencies missed the measured ones by 13% in the median and were mostly too high, most of all in the magnets Fe and FeSn, at 1.7 and 2.6 times the measured."}, "notes": ["BoltzTraP2 interpolated the bands from 198 irreducible k-points. The sums over the Fermi surface are at 300 K, without spin–orbit coupling. The plasma frequency is Drude's, unscreened. All electrons are taken to have one mean free path λ, which isn't calculated. Correlations that make electrons heavier are left out."], "values": {"plasma_frequency_eV": 3.63, "rms_fermi_velocity_1e5_m_per_s": 3.95, "resistivity_times_mean_free_path_1e-16_ohm_m2": 16.1, "lowest_plasma_frequency_eV": 2.13, "highest_plasma_frequency_eV": 4.18, "resistivity_times_mean_free_path_along_best_axis_1e-16_ohm_m2": 12.5, "resistivity_times_mean_free_path_along_worst_axis_1e-16_ohm_m2": 37.7}, "structure": {"cell": {"a": 4.245, "c": 8.323}, "sites": [["Zr", "2d", "1/3", "2/3", 0.2442], ["Pd", "2d", "1/3", "2/3", 0.5899], ["Cu", "2d", "1/3", "2/3", 0.9172], ["Al", "1a", 0, 0, 0], ["Al", "1b", 0, 0, 0.5]], "relaxed_in": "r²SCAN", "starting_structure": "a calculated one from the Open Quantum Materials Database"}, "ground_state": {"method": "r²SCAN", "program": "dft", "energy_above_hull_meV_per_atom": 28, "magnetic_order": "none"}, "notes_on_the_results": {"notes": ["The plasma frequency is 4.18 eV in the ab plane and 2.13 along c, with a root mean square of 3.63. On their own k-mesh, these sums have 0.52 states per eV and atom at the Fermi level.", "The resistivity times λ is 12.5 × 10⁻¹⁶ Ω m² in the ab plane and 37.7 along c, with a harmonic mean of 16.1."]}, "run_times": {"this_property": ["r²SCAN single point with band energies (8 atoms, 405 k-points, bands at 84 k-points): 20 s on 4 vCPUs (Intel Xeon).", "r²SCAN single point with band energies, 2 runs (8 atoms, 405 k-points): 5 s (bands at 198 k-points) and 15 s (bands at 320 k-points) on 16 vCPUs.", "BoltzTraP2, band interpolation and Boltzmann transport, 2 runs (8 atoms, 6 bands): 3 s (84 irreducible k-points) and 3 s (198 irreducible k-points) on 4 vCPUs (AMD EPYC).", "Together these used 7.1 vCPU-minutes."]}}